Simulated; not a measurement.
{"formula": "Sr2InTaO6", "space_group": "I4/m", "property": "Seebeck coefficient against doping and temperature", "of": {"carriers": "electrons"}, "method": {"name": "Boltzmann equation at a constant relaxation time, on HSE06's bands with spin–orbit coupling", "program": "The DFT code and BoltzTraP2 26.3.1", "known_error": "In our only tests with gaps over 1 eV in r²SCAN, on three oxides and TiCoSb, whose gaps reach 2.2 eV, it fell short of all 14 measured coefficients, typically by a third. Our tests had bands that were fitted to HSE06's levels at fewer k-points."}, "notes": ["Each mass is that of one parabolic band with as many electrons and the same conductivity or Seebeck coefficient.", "The values without an axis are for grains of all orientations side by side.", "While one sign of carrier conducts, the coefficient depends on how the relaxation time changes with energy, and not on its length. The second set of values has scattering in proportion to the density of states, which in doped crystals missed measurements by more, nearly always falling short, and sometimes had the wrong sign.", "The highest power factor is sought among the dopings of 10¹⁷ to 10²¹ per cm³ that give the coefficient the carriers' own sign, and leave the Fermi level within 0.5 eV of the gap.", "Doping only moves the Fermi level in the static crystal's bands, which is crude at 10²¹ per cm³. Phonon drag and polarons are left out, and whether the crystal can be so doped or so heated isn't calculated.", "The remaining notes are on the crystal's structure and ground state.", "A real form can lie above another if it is made at high pressure or temperature. DFT can also misrank two forms, as r²SCAN puts rutile above anatase, and hcp Co above bcc.", "In a wide-gap oxide of Ti, V, Nb, Ta, Mo or W, the gap in r²SCAN is typically 0 to 15% below the measured edge of absorption, by our tests."], "structure": {"cell": {"a": 5.707, "c": 8.248}, "sites": [["Sr", "4d", 0, 0.5, 0.25], ["In", "2a", 0, 0, 0], ["Ta", "2b", 0, 0, 0.5], ["O", "4e", 0, 0, 0.2596], ["O", "8h", 0.2063, 0.3144, 0]], "relaxed_in": "r²SCAN", "starting_structure": "a calculated one from the Materials Project"}, "values": {"net_doping_per_cm3": [1e+18, 1e+19, 1e+20, 1e+21], "seebeck_coefficient_microvolt_per_K": {"300 K": [-500, -304, -129, -45], "600 K": [-608, -411, -224, -99], "900 K": [-700, -502, -309, -150]}, "seebeck_coefficient_with_scattering_by_density_of_states_microvolt_per_K": {"300 K": [-448, -253, -83, 48], "600 K": [-540, -342, -153, 6], "900 K": [-615, -417, -222, -45]}, "seebeck_coefficient_by_axis_microvolt_per_K": {"a": {"300 K": [-500, -304, -129, -39], "600 K": [-606, -409, -221, -92], "900 K": [-694, -497, -304, -143]}, "c": {"300 K": [-499, -303, -128, -56], "600 K": [-612, -415, -229, -112], "900 K": [-709, -512, -320, -163]}}, "conductivity_over_relaxation_time_1e18_per_ohm_m_s": {"300 K": [0.039, 0.39, 3.6, 19], "600 K": [0.028, 0.28, 2.6, 14], "900 K": [0.016, 0.16, 1.5, 10]}, "conductivity_over_relaxation_time_by_axis_1e18_per_ohm_m_s": {"a": {"300 K": [0.039, 0.39, 3.6, 19], "600 K": [0.029, 0.28, 2.6, 14], "900 K": [0.016, 0.16, 1.5, 10]}, "c": {"300 K": [0.038, 0.38, 3.5, 19], "600 K": [0.028, 0.28, 2.6, 15], "900 K": [0.017, 0.16, 1.6, 11]}}, "fermi_level_above_the_conduction_band_bottom_eV": {"300 K": [-0.09, -0.02, 0.06, 0.23], "600 K": [-0.24, -0.12, 0.01, 0.18], "900 K": [-0.45, -0.27, -0.09, 0.11]}, "conductivity_mass_in_electron_masses": {"300 K": [0.72, 0.73, 0.78, 1.5], "600 K": [0.99, 1.0, 1.1, 2.0], "900 K": [1.7, 1.8, 1.9, 2.7]}, "seebeck_mass_in_electron_masses": {"300 K": [1.0, 1.1, 1.1, 1.5], "600 K": [1.2, 1.2, 1.3, 1.8], "900 K": [1.6, 1.6, 1.7, 2.0]}, "highest_power_factor_over_relaxation_time_1e10_W_per_m_K2_s": {"300 K": 6.0, "600 K": 15, "900 K": 24}, "doping_at_that_power_factor_per_cm3": {"300 K": 8e+19, "600 K": 3e+20, "900 K": 9e+20}, "seebeck_coefficient_at_that_power_factor_microvolt_per_K": {"300 K": -144, "600 K": -146, "900 K": -159}, "gap_of_these_bands_eV": 5.89}, "ground_state": {"method": "r²SCAN", "program": "dft", "energy_above_hull_meV_per_atom": 7, "magnetic_order": "none"}, "notes_on_the_results": {"notes": ["HSE06's levels were calculated at every k-point. A rough fit to them, from r²SCAN's bands, served only to choose the first of those k-points.", "The bands have a gap of 5.89 eV, against a gap of 4.81 eV in r²SCAN with spin–orbit coupling.", "Within 0.3 eV of their bottom, the conduction bands have minima at the zone-boundary point k = (0.5, 0.5, 0) (2 valleys) and at Γ (one valley, shared by 2 bands, 0.24 eV higher). Here k is in the reciprocal axes of the conventional cell. Valleys with a barrier of under 15 meV between them count as one. Where two bands cross, the interpolation can make the crossing look like a valley.", "The sums count the calculated bands' states within 1.2 eV of the band edges, with BoltzTraP2's limit on the Fermi function's argument (fd._FD_XMAX) set to 60. For the second set, our script finds the mean squared velocity at each energy in bins of 0.005 meV, on up to eight randomly shifted k-meshes.", "BoltzTraP2 interpolated the bands from 264 k-points that symmetry leaves distinct, and misses further points near the edges by about 2 meV. As a check, the sums were repeated with those further points in the interpolation, with other random shifts. That changes the given tables of Seebeck coefficients and conductivities by 1% or less, with a coefficient's size taken as at least 86 μV/K and at most 500.", "The remaining notes are on the crystal's structure and ground state.", "The crystal lies 7 meV per atom above another structure of this formula, a measured one (COD 1544359) in space group P2_1/c."]}, "run_times": {"this_property": ["r²SCAN+SOC single point with band energies, 5 runs (10 atoms, 4×4×4 k-mesh): from 7 s (bands at 14 k-points) to 13 s (bands at 90 k-points) on 16 vCPUs (AMD EPYC), summing to 56 s.", "r²SCAN+SOC single point with band energies, 2 runs (10 atoms, 4×4×4 k-mesh): 7 s (bands at 6 k-points) and 8 s (bands at 5 k-points) on 4 vCPUs (AMD EPYC).", "Gaussian-process model of a hybrid's correction to the bands, 4 runs: 1 to 3 s each on 4 vCPUs (Intel Xeon), summing to 8 s.", "HSE06+SOC single point with band energies, 3 runs (10 atoms, 3×3×3 k-mesh, light settings): from 30 s (bands at 20 k-points) to 65 s (bands at 28 k-points) on 16 vCPUs (AMD EPYC), summing to 2.2 min.", "HSE06+SOC single point with band energies (10 atoms, 3×3×3 k-mesh, bands at 303 k-points, light settings): 22 min on 16 vCPUs (Intel Xeon).", "BoltzTraP2, band interpolation and Boltzmann transport, 2 runs (10 atoms, 13 bands): 40 s (296 irreducible k-points) and 45 s (264 irreducible k-points) on 4 vCPUs (AMD EPYC).", "BoltzTraP2, band interpolation and search for valleys (10 atoms, 13 bands, 264 irreducible k-points): 5 s on 4 vCPUs (AMD EPYC).", "Together these used 6.8 vCPU-hours."]}}